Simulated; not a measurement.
{"formula": "MgMoFe4", "space_group": "F-43m", "property": "optical response and colour of a metal", "method": {"name": "r²SCAN", "program": "dft", "known_error": "In our tests on 21 metals, its reflectance near 633 nm missed the measured one by 4 percentage points in the median, but by 19 to 28 in copper, TiN and AuAl₂, and in an earlier test by 38 in VN."}, "notes": ["The spectrum is that of independent particles, without local fields or spin–orbit coupling. The free electrons' damping isn't calculated, but taken as 0.1 eV. The transitions between bands are smeared by 0.1 eV, and their lifetimes, which would smooth peaks and dips, are left out.", "A reflectance is a flat surface's at normal incidence, and the colour is that of its mirror reflection in daylight. They and ε are means over polarisations. The film is free-standing and has that mean ε, and the sunlight is AM1.5G. The sphere is far smaller than the wavelength, and a value for a range is a mean over photon energy. The dip is the lowest clear local minimum from 390 to 750 nm, and its place is only rough.", "These are the figures of the magnetic order that is given, and can change much with that order. The plasma energy and colour can be far off if the moments are false.", "The lowest plasmon is taken as the first energy at which ε₁ rises through zero with an ε₂ under 2, or under 5 if that zero is sharp. The strongest peak of energy loss can lie far higher. Over 8 eV ε₁ often grazes zero, so the plasmon can be many eV wide, and another zero could have counted. Its energy hasn't been tested against measurement.", "The remaining notes are on the crystal's structure and ground state.", "r²SCAN puts the magnetic metals Cr, Fe and Co too low in energy beside many of their compounds, so one that has been made can seem unstable, most of all where that element is among its competing phases.", "r²SCAN can give a metal moments that are too large, or that the real one lacks, and can choose the wrong order."], "values": {"unscreened_plasma_energy_of_free_electrons_eV": 3.2, "lowest_plasmon_eV": 15.8, "interband_onset_eV": null, "reflectance_percent": {"450 nm": 61, "550 nm": 61, "633 nm": 53, "650 nm": 53}, "permittivity_at_633_nm": {"ε1": 6.3, "ε2": 24}, "dip_in_reflectance": {"wavelength_nm": 650, "reflectance_percent": 53}, "interband_ε2": {"0.5 eV": 61, "0.75 eV": 64, "1 eV": 44, "1.25 eV": 37, "1.5 eV": 37, "2 eV": 24, "3 eV": 18, "5 eV": 7.6}, "colour_CIELAB": {"L*": 81, "a*": -5, "b*": -2, "C*": 5}, "sunlight_absorbed_by_an_opaque_piece_percent": 39, "daylight_through_a_10_nm_film_percent": 14, "absorption_of_a_small_sphere_in_water_um2_per_um3": {"400 to 700 nm": 11, "700 to 1350 nm": 4.1}, "mean_interband_ε2_from_800_to_2500_nm": 48}, "structure": {"cell": {"a": 6.827}, "sites": [["Mg", "4a", 0, 0, 0], ["Mo", "4c", 0.25, 0.25, 0.25], ["Fe", "16e", 0.6256, 0.6256, 0.6256]], "relaxed_in": "r²SCAN", "starting_structure": "a calculated one from the Alexandria database"}, "ground_state": {"method": "r²SCAN", "program": "dft", "energy_above_hull_meV_per_atom": 178, "magnetic_order": "ferrimagnetic"}, "notes_on_the_results": {"notes": ["The mean ε₁ first rises through zero at 0.49 eV, but with an ε₂ of 69 that is too damped to count as a plasmon. The lowest zero that is sharp, or has little loss, is the plasmon at 15.80 eV.", "Up to 8 eV, the mean ε₂ of the transitions between bands has local peaks of 33 at 2.3 eV and 4.5 at 7.0 eV. It is already over 1 at 0.3 eV, the lowest energy that is looked at, so no onset is given. A clear window, in which it stays under 1 just above the plasmon, is looked for only where the plasmon lies under 5 eV.", "Between 0.5 and 5 eV, a small sphere of it in water absorbs with its most prominent peak at 1.84 eV, where its cross-section for each volume is 8.0 μm² per μm³ and ε is 2.7 + 23i. By 5 eV that cross-section has risen further, to 62. The sphere's plasmon needs ε₁ near −3.5 and a small ε₂."]}, "run_times": {"this_property": ["r²SCAN single point with independent-particle optics (6 atoms, 10×10×10 k-mesh, 101 bands, k·p interpolation between the k-points, spin-polarised): 80 s on 4 vCPUs (AMD EPYC)."]}}